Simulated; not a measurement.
{"property": "capture of carriers at a defect's level", "host": "α-Al₂O₃", "formula": "Al2O3", "space_group": "R-3c", "defect": "C on a site of O next to Ge on a site of Al", "symbol": "C_O–Ge_Al", "level": "(-1/-2)", "series": ["Capture at the levels of C_O–Ge_Al in α-Al₂O₃", "Capture at the (-1/-2) level of C_O in α-Al₂O₃, alone and with a neighbouring defect", "Capture at the (-1/-2) level of Ge_Al in α-Al₂O₃, alone and with a neighbouring defect"], "method": "Every value is calculated by DFT, and not measured, in our plane-wave PAW DFT code. Each is under its method's name: the screened hybrid HSE06; DD-r²SCAN, which is r²SCAN with a share of 1/ε∞ = 0.322 of unscreened exact exchange; the middle-range hybrid HISS; or plain r²SCAN, whose gap is too narrow. The cell has 190 sites, on r²SCAN's lattice, with one mean-value k-point and smooth cutoffs centred on 510 eV (HSE06 and HISS) and 540 eV (DD-r²SCAN and r²SCAN). Each charge's start came from a search of many sites, shapes and spins in r²SCAN and HSE06, on an earlier build. HSE06 relaxed those starts. To find two states that a downhill path joins, one charge's structure is then given the other charge and relaxed. Each method relaxed both states at those spins, and followed each along the line through the minima, with closed shells kept unpolarised. Lower electronic states were searched for at both minima's structures, and not at the other points. The points take a looser SCF tolerance than the default, which moved a test's energy by under 0.2 meV. Where the carrier leaves its orbital on the defect, the difference of the two curves is extended as a straight line. Levels have Kumagai and Oba's correction (Phys. Rev. B 89, 195205), and count from that method's own band edges. The ions beyond the cell are added, as a second vibration that a point charge displaces, to the relaxation energies, Huang–Rhys factors, light, barriers and cross-sections. Cross-sections follow Alkauskas, Yan and Van de Walle (Phys. Rev. B 90, 075202), on each method's anharmonic curves. All take HSE06's electron–phonon coupling with the bands within 26 meV of the edge, uncorrected for the cell's charge, and a point charge's Sommerfeld factor at HSE06's harmonic mean mass. That analysis is by our own code. There is no spin–orbit coupling, dispersion term, vibrational entropy or narrowing of the gap by vibrations.", "lab_check": {"result": "This kind missed most of the marks that were set before it was compared with measurements. Only its levels passed. The figures are HSE06's, mostly for Si, Ge and GaN, and no gate oxide or silicon nitride was checked.", "levels": "Passed in HSE06 and DD-r²SCAN, and missed in the other two. 55 of 57 were found, and missed by 0.13 eV on average (10% of the gap), and by up to 0.67. DD-r²SCAN's missed by 0.13, HISS's by 0.18 and r²SCAN's by 0.28. Differences within a host missed by 0.14 eV, which is 90% of their mean size, though those over 0.2 eV had the right sign in 93% of pairs. The only three in oxides (Ga₂O₃ and ZnO) were all about 0.4 eV too shallow (34 to 71% of their depth). HSE06's gaps of GaN and AlN are 8% too narrow, and the other hybrids' 5 to 16% too wide. Oxides' gaps may be further off.", "relaxation_energies": "Missed. 20 were too large by 0.17 eV on average (53% of the measured mean), as an offset and not a factor, and the other hybrids' were larger still. In GaN about 0.07 eV of that comes from how the measured ones are defined. Changes within a host were good to 28%, and those over 0.1 eV had the right sign in 96% of pairs. Ten phonon energies were 37% too low, largely as they leave out the ions beyond the cell.", "light": "Missed. All 16 energies were too low, by 0.45 eV on average (17%; DD-r²SCAN's missed by 12% and HISS's by 11%) and by up to 1.3 in ZnO, though changes over 0.2 eV within a host all had the right sign. Ten widths in GaN were within 11% on average, but their order was unreliable.", "cross_sections": "Missed badly. 30 of 44 got a value. The 16 that release under three times their relaxation energy were off by a median factor of 10, and by up to 10⁵. The other 14 were off by a median factor of about 6,000, and by up to 10¹⁰ or more, nearly all too low, as were all 7 at attractive centres.", "barriers": "Missed. The cross-sections' own had a value for only 11, which missed by 0.02 eV on average, or as much as their size. Of the 16 classical barriers on the curves, 8 were under 0.1 eV, and the rest were 0.12 to 2.3 eV. So a high barrier or a small cross-section here doesn't show that the real capture is slow."}, "known_error": "A random sample, of 69 levels of 25 defects, was repeated in HSE06 in a cell about twice as large, at one k-point. In gaps over 2 eV the levels moved by 0.3% of the gap on average, the relaxation energies by 1.5% of their mean and the barriers by 5% of theirs. In narrower gaps those were 1.3%, 7% and 27%, the last mostly in a few cases. Cross-sections typically moved under twofold, but at worst by over 10⁵ (in Ge). By the later, fuller set of those repeats, about one in nine distances between the minima, and one in seven Huang–Rhys factors, moved by 10% or more. Searching 26 crossings in all coordinates changed their barriers by about 20% of their mean, and lowered 5 by over 0.1 eV. In a small cell, VASP's HSE06 repeated 172 sums of the two relaxation energies to 0.3% of their mean in the wider gaps, and to 0.5% in the narrower. In one more it ended in another electronic state, and was 55% higher. A barrier that rests on an extended curve is rough. Searching 61 defects again, with three times the random moves, found a lower state at 7 of their 183 stable charges (4%).", "definitions": "Q is the mass-weighted distance along the straight line from the higher charge's minimum (x = 0) to the lower's (x = 1). A charge's relaxation energy is its energy at the other's structure above its own minimum. Its phonon energy is from the cell's curvature along Q about that minimum, and its Huang–Rhys factor counts the phonons in its relaxation. A barrier on the curves is the least classical energy at which the two states meet, with the carrier at its band's edge. Tunnelling or a crossing off the line can make a real activation energy far lower, and a repulsive centre's field adds to it. Marcus's is (released − λ)²/4λ, for the mean relaxation energy λ, where the two are within twofold. A capture is inverted if it releases more than the final charge's relaxation energy. Light's energies are vertical ones, between the level and that band's edge. They're given where they lie in the gap and both charges keep the carrier on the defect, and don't show that it glows. A width is at half height, for a Gaussian. It takes one vibration along the line for all those in the cell, and so is narrower than they would give wherever soft and stiff ones both take part. A cross-section is for direct capture by many phonons alone, into one final structure, and is the coefficient over √(3kT/m), with the density-of-states mass. It leaves out capture through excited or hydrogen-like states, other vibrations, Auger capture and light, so a real one can be far larger. The carrier is taken to be in its band, though many oxides trap holes by themselves. A host's atom between the sites, with an empty site beside it, has sometimes just swung aside by about 1 Å, with its bonds whole. A small v is a vacancy.", "notes_with_values_in_HSE06_unless_they_name_another_method": ["Some of these results are doubtful; see the notes after them."], "band_gap_eV": {"HSE06": 8.11, "DD-r²SCAN": 10.15, "HISS": 9.45, "r²SCAN": 7.15}, "level_above_valence_band_eV": {"HSE06": 7.04, "DD-r²SCAN": 8.11, "HISS": 7.73, "r²SCAN": 6.19}, "distance_between_the_minima_u½Å": {"HSE06": 2.33, "DD-r²SCAN": 2.54, "HISS": 2.46, "r²SCAN": 2.29}, "longest_move_of_an_atom_Å": {"HSE06": 0.31, "DD-r²SCAN": 0.33, "HISS": 0.33, "r²SCAN": 0.3}, "part_of_each_relaxation_energy_from_ions_beyond_the_cell_eV": 0.39, "states": [{"charge": -1, "net_spin_μB": 0, "structure_in_HSE06": "One C lies on a 4-fold site of O, with 1 Ge at 1.78 Å and 3 Al at 1.86 to 1.93 Å. One Ge lies on a 6-fold site of Al, with 1 C at 1.78 Å and 5 O at 1.89 to 2.15 Å. Those two atoms are 1.78 Å apart.", "relaxation_energy_eV": {"HSE06": 1.84, "DD-r²SCAN": 1.99, "HISS": 1.98, "r²SCAN": 1.77}, "phonon_energy_meV": {"HSE06": 53, "DD-r²SCAN": 52, "HISS": 53, "r²SCAN": 52}, "Huang_Rhys_factor": {"HSE06": 31.0, "DD-r²SCAN": 34.0, "HISS": 33.0, "r²SCAN": 30.0}}, {"charge": -2, "net_spin_μB": 1, "structure_in_HSE06": "One C lies on a 4-fold site of O, with 1 Ge at 1.76 Å and 3 Al at 1.85 to 1.93 Å. One Ge lies on a 6-fold site of Al, with 1 C at 1.76 Å and 5 O at 1.99 to 2.48 Å. Those two atoms are 1.76 Å apart.", "relaxation_is_a_rough_one_from_an_extended_curve_in": "HSE06 and r²SCAN", "relaxation_energy_eV": {"HSE06": 2.01, "DD-r²SCAN": 2.33, "HISS": 2.29, "r²SCAN": 1.92}, "phonon_energy_meV": {"HSE06": 49, "DD-r²SCAN": 49, "HISS": 50, "r²SCAN": 49}, "Huang_Rhys_factor": {"HSE06": 36.0, "DD-r²SCAN": 43.0, "HISS": 42.0, "r²SCAN": 35.0}}], "electron_capture": {"reaction": "C_O–Ge_Al(-1) + e⁻ → C_O–Ge_Al(-2)", "centre": "repulsive", "energy_released_eV": {"HSE06": 1.07, "DD-r²SCAN": 2.04, "HISS": 1.72, "r²SCAN": 0.96}, "barrier_on_the_curves_eV": {"DD-r²SCAN": 0.01, "HISS": 0.04}, "Marcus's_barrier_eV": {"HSE06": 0.09, "DD-r²SCAN": 0.0, "HISS": 0.02, "r²SCAN": 0.11}, "absorbed_light_that_frees_the_carrier_eV": {"HSE06": 2.92, "DD-r²SCAN": 4.03, "HISS": 3.7, "r²SCAN": 2.73}, "direct_multiphonon_cross_section_at_300_K_cm²": {"HSE06": 1.7e-17, "DD-r²SCAN": 5.5e-16, "HISS": 2.1e-16, "r²SCAN": 1e-17}, "its_range_among_the_hybrids_in_decades": 1.5, "in_HSE06": {"coupling_eV_per_u½Å": 0.12, "coupling_taken_at": "C_O–Ge_Al(-2)", "Sommerfeld_factor_at_300_K": 0.011, "coefficient_at_300_K_cm³_per_s": 3.2e-10, "cross_section_cm²": {"150 K": 2.3e-18, "450 K": 5.5e-17}, "its_activation_energy_near_300_K_eV": 0.08}}, "hole_capture": {"reaction": "C_O–Ge_Al(-2) + h⁺ → C_O–Ge_Al(-1)", "centre": "attractive", "energy_released_eV": {"HSE06": 7.04, "DD-r²SCAN": 8.11, "HISS": 7.73, "r²SCAN": 6.19}, "barrier_on_the_curves_eV": {"HSE06": "over 2.5", "DD-r²SCAN": "over 2.5", "HISS": "over 2.5", "r²SCAN": "over 2.5"}, "Marcus's_barrier_eV": {"HSE06": "over 2.5", "DD-r²SCAN": "over 2.5", "HISS": "over 2.5", "r²SCAN": "over 2.5"}, "emitted_light_eV": {"HSE06": 5.2, "DD-r²SCAN": 6.12, "HISS": 5.74, "r²SCAN": 4.42}, "its_width_at_0_K_eV": {"HSE06": 0.73, "DD-r²SCAN": 0.74, "HISS": 0.75, "r²SCAN": 0.72}, "doubts_on_the_cross_section": "In HSE06 the capture releases over three times its relaxation energy, where one vibration gives far too little, and other routes usually take over. An attractive centre often captures much faster through its hydrogen-like states.", "direct_multiphonon_cross_section_at_300_K_cm²": {"HSE06": "under 1e-24", "DD-r²SCAN": "under 1e-24", "HISS": "under 1e-24", "r²SCAN": "under 1e-24"}, "in_HSE06": {"coupling_eV_per_u½Å": 0.04, "coupling_taken_at": "C_O–Ge_Al(-2)", "Sommerfeld_factor_at_300_K": 31.0}}, "agreement_between_methods": {"the_level_lies": {"in the gap's upper half": "HSE06, DD-r²SCAN, HISS and r²SCAN"}, "the_lower_barrier_on_the_curves_is": {"the electron's": "HSE06, DD-r²SCAN, HISS and r²SCAN"}, "the_electron's_capture_is": {"not inverted": "HSE06, DD-r²SCAN, HISS and r²SCAN"}, "the_hole's_capture_is": {"inverted": "HSE06, DD-r²SCAN, HISS and r²SCAN"}, "range_of_λ_among_the_hybrids_as_percent_of_its_mean": 11}, "atoms_in_HSE06": {"orbital_that_takes_the_carrier": "By Löwdin's projections at x = 0.5 and one k-point, which can make like atoms differ, it has 50% on Ge1 (mostly s), 9% on O3 (mostly p), 9% on C1 (mostly p), 6% on O2 (mostly p) and 6% on O1 (mostly p), and 1% on the half of the atoms that is furthest from the defect.", "bonds_and_near_distances_that_change_most_Å_from_-1_to_-2": ["O3–Ge1 2.055 → 2.481", "O4–Ge1 2.130 → 2.304", "O5–Ge1 2.153 → 2.325", "O1–Al4 1.993 → 1.873", "Al5–O3 1.886 → 1.779", "O2–Ge1 1.907 → 2.013"], "columns": "atom | place at x = 0, in Å from the defect's middle | move to x = 1, in Å | moments at x = 0 and 1, in μB | Bader charges likewise", "nearest_atoms": ["C1 | -0.36 0.74 0.34 | -0.03 0.06 0.03 | 0.00 0.09 | -2.41 -2.44", "Ge1 | 0.36 -0.74 -0.34 | -0.01 0.03 0.14 | 0.00 0.42 | 2.16 1.56", "Al1 | -2.02 0.59 1.18 | -0.02 0.00 0.01 | 0.00 0.01 | 2.54 2.54", "O1 | -0.55 -2.24 0.35 | -0.12 -0.06 0.08 | 0.00 0.08 | -1.60 -1.64", "O2 | 2.12 -0.91 0.36 | 0.13 0.04 0.06 | 0.00 0.09 | -1.61 -1.64", "Al2 | 0.39 1.94 -0.96 | 0.02 -0.02 -0.01 | 0.00 0.01 | 2.55 2.55", "Al3 | 0.35 1.94 1.67 | -0.01 0.03 0.01 | 0.00 0.01 | 2.55 2.55", "O3 | 1.11 -2.02 -1.76 | 0.13 -0.12 -0.25 | 0.00 0.10 | -1.62 -1.69", "O4 | -1.10 -0.84 -1.89 | -0.06 -0.01 -0.05 | 0.00 0.04 | -1.66 -1.68", "O5 | 1.17 0.50 -1.91 | 0.01 0.06 -0.06 | 0.00 0.04 | -1.67 -1.69", "Al4 | -2.01 -2.15 1.71 | -0.02 -0.02 0.01 | 0.00 0.01 | 2.59 2.59", "Al5 | 0.38 -3.52 -2.64 | 0.01 -0.03 -0.04 | 0.00 0.01 | 2.59 2.58"]}, "curves_in_HSE06": {"columns": "x | Q in u½Å | the cell's energy in eV above its own minimum, of C_O–Ge_Al(-1) | of C_O–Ge_Al(-2). Brackets mark a point that the curve leaves out, as one charge's electrons are changing their state there or before it, and a dash one that wasn't obtained.", "points": ["-1.00 | -2.32 | 2.653 | –", "-0.77 | -1.80 | 1.443 | –", "-0.54 | -1.26 | 0.635 | –", "-0.29 | -0.68 | 0.171 | (2.006)", "0.00 | 0.00 | 0.000 | (1.533)", "0.25 | 0.58 | 0.106 | 0.918", "0.50 | 1.16 | 0.399 | 0.408", "0.75 | 1.75 | 0.852 | 0.101", "1.00 | 2.33 | 1.445 | 0.000", "1.29 | 3.01 | 2.307 | 0.134", "1.62 | 3.78 | 3.477 | 0.591", "1.97 | 4.59 | 4.908 | 1.392", "2.34 | 5.45 | 6.669 | 2.593"]}, "host_crystal": {"primitive_cell_Å": ["-4.7596 0.0000 0.0000", "2.3798 -4.1219 0.0000", "-2.3798 1.3740 4.3321"], "supercell_matrix": [[-2, -3, -1], [0, 2, -1], [3, 0, -1]], "nearest_image_Å": 12.7, "means_over_directions_in_r²SCAN": {"optical_permittivity": 3.1, "static_permittivity": 10.1, "mean_longitudinal_optical_phonon_meV": 108}, "masses_of_one_band_and_valley_in_HSE06": {"electron": {"density_of_states": 0.38, "harmonic_mean": 0.38}, "hole": {"density_of_states": 2.1, "harmonic_mean": 0.9}}}, "notes_on_the_results": {"notes_with_values_in_HSE06_unless_they_name_another_method": ["C_O–Ge_Al(-2) is never the lowest charge (a negative U), by at least 0.20 eV: -1 and -3 are equal at 6.84 eV from the valence band's edge."]}, "run_times": ["HSE06 relaxation and search for lower electronic states in our DFT code, 3 runs (190 atoms): 22 to 23 s each on one H100.", "HSE06 in our DFT code: both charges' relaxations, the points of both curves, and the searches for lower electronic states (190 atoms): 150 s on one H100.", "HSE06 relaxation of the perfect supercell, and band edges in the primitive cell, in our DFT code (190 atoms): 22 s on one H200.", "HSE06 electron–phonon couplings with the band edges in our DFT code (190 atoms): 115 s on one H100.", "DD-r²SCAN in our DFT code: both charges' relaxations, the points of both curves, and the searches for lower electronic states (190 atoms): 165 s on one H100.", "DD-r²SCAN relaxation of the perfect supercell, and band edges in the primitive cell, in our DFT code (190 atoms): 14 s on one H200.", "HISS in our DFT code: both charges' relaxations, the points of both curves, and the searches for lower electronic states (190 atoms): 200 s on one H100.", "HISS relaxation of the perfect supercell, and band edges in the primitive cell, in our DFT code (190 atoms): 28 s on one H200.", "r²SCAN in our DFT code: both charges' relaxations, the points of both curves, and the searches for lower electronic states (190 atoms): 509 s on 32 vCPUs (Intel Xeon 6975P-C).", "r²SCAN relaxation of the perfect supercell, and band edges in the primitive cell, in our DFT code (190 atoms): 12 s on 32 vCPUs (AMD EPYC)."]}